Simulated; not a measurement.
{"formula": "SrCu2Ga5", "space_group": "Immm", "property": "orbital make-up of the electronic states", "method": {"name": "r²SCAN, with Löwdin's projections of the states", "program": "our DFT code", "known_error": "In our tests on 61 crystals, our DFT code and VASP agreed within 0.05 eV on a centre and 1 point on a share nine times in ten, but another choice of orbitals often changes a share by 10 to 60% of itself, and typically moves a centre by 0.1 eV, or by 0.3 for an early metal's d and 0.7 for a metal's p."}, "notes": ["Our DFT code projects the states on free atoms' orbitals, made orthogonal by Löwdin's method, and our own script averages over energy, so counts and shares are approximate.", "A shell's centre is the mean energy of the middle 80% of its filled states, over all its element's atoms, and its marks are the means around their 10% and 90% points. Its count includes its share of the bonds, so a formally empty shell has one too.", "Energies are from the Fermi level, and states are counted down to −12 eV, or −17 for Ga 4s and Ga 4p. A shell may have gaps between its marks, so its centre is a mean and needn't be a level. Weight in a distant band can pull a mark far out, and the centre too.", "Densities of states are of both spins, and are converged to about 5%, except beside narrow peaks and in dips. Those at the Fermi level are averaged over about 0.1 eV, so beside a steep edge they take in its tail.", "The rest of the states lies in shells that aren't named, such as most elements' outer s, or in no orbital, as between the atoms. Most metals' empty p shells aren't projected on, so their neighbours' counts and shares take in part of that weight.", "The empty d shell of Sr is projected on for the shares, and not for the counts.", "The d shell of Sr is wide enough to take in part of the neighbours' states, so its weight at the Fermi level can be too high."], "values": {"filled_shells": {"Cu 3d": {"electrons_per_atom": 9.7, "centre_eV": -3.85, "lower_mark_eV": -4.7, "upper_mark_eV": -2.9}, "Ga 4s": {"electrons_per_atom": 1.2, "centre_eV": -6.35, "lower_mark_eV": -10.1, "upper_mark_eV": -1.8}, "Ga 4p": {"electrons_per_atom": 2.3, "centre_eV": -3.67, "lower_mark_eV": -8.5, "upper_mark_eV": -0.8}}, "states_at_the_fermi_level_per_eV_per_atom": 0.27, "mean_states_per_eV_per_atom_in_ranges_from_the_fermi_level": {"−1.5 to 0 eV": 0.31, "−0.3 to 0 eV": 0.29, "0 to 0.3 eV": 0.27, "0 to 1.5 eV": 0.26}, "shares_at_the_fermi_level_percent": {"Ga 4p": 55, "Ga 4s": 17, "Sr 4d": 12, "Cu 3d": 9, "the rest": 6}, "states_at_the_fermi_level_per_eV_per_atom_of_its_element": {"Sr 4d": 0.26, "Cu 3d": 0.097, "Ga 4s": 0.077, "Ga 4p": 0.24}}, "structure": {"cell": {"a": 4.059, "b": 7.093, "c": 9.868}, "sites": [["Sr", "2a", 0, 0, 0], ["Cu", "4j", 0.5, 0, 0.2592], ["Ga", "2d", 0.5, 0, 0.5], ["Ga", "8l", 0, 0.1895, 0.3491]], "relaxed_in": "r²SCAN", "starting_structure": "a calculated one from the Open Quantum Materials Database"}, "ground_state": {"method": "r²SCAN", "program": "our DFT code", "energy_above_hull_meV_per_atom": 43, "magnetic_order": "none"}, "notes_on_the_results": {"notes": ["Within 1.5 eV of the Fermi level the density of states, per eV and atom and averaged over about 0.1 eV, is highest (0.43) at the lower end of that range. Within 1.5 eV of the Fermi level it is lowest (0.22) at +0.65 eV."]}, "run_times": {"this_property": ["Our DFT code, r²SCAN single point with density of states, 2 runs (8 atoms, 10×10×10 k-mesh, 19×19×19 k-mesh for the density of states): 43 to 53 s each on 16 vCPUs (AMD EPYC).", "Of these, the runs added for the analysis of the shells (methods run: r²SCAN) used 14 vCPU-minutes.", "Of these, the runs added for the analysis of the Fermi level (methods run: r²SCAN) used 11 vCPU-minutes.", "A calculation may also rest on runs that weren't added for it."]}}